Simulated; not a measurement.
{"formula": "CsSn2Cl5", "space_group": "I4/mcm", "property": "dielectric response", "method": {"name": "r²SCAN perturbation theory for the field, and r²SCAN+rVV10 finite displacements for the vibrations, at 0 K", "program": "dft", "known_error": "In our tests against measurements, in r²SCAN, electronic permittivities of main-group and closed-shell compounds were typically 4% too high (65 crystals)."}, "notes": ["The indices and the reflectance, at normal incidence, hold well below the gap and above the vibrations, and the polarisability is by Clausius and Mossotti's relation. A single permittivity is a mean over directions, and the single index and the reflectance follow from the mean electronic permittivity. The principal indices are listed lowest first, and the birefringence is their spread.", "Tensors have x along a and y in the plane of a and b, and a Born tensor is that of the atom at its site's listed position, with a row for each direction of the field. An element's sites are numbered in the structure's order.", "The listed frequencies are harmonic, at Γ and transverse, with each degenerate set given once, and a negative one is imaginary. Stability away from Γ wasn't calculated.", "The values leave out spin–orbit coupling.", "The remaining notes are on the crystal's structure and ground state.", "The gap of a halide in r²SCAN+rVV10 is typically 25 to 35% too narrow, by our tests."], "values": {"static_permittivity": null, "electronic_permittivity": 3.8, "ionic_permittivity": null, "refractive_index": 1.95, "principal_refractive_indices": [1.783, 2.027, 2.027], "birefringence": 0.245, "reflectance_below_the_gap": 0.104, "electronic_polarisability_Å3_per_formula_unit": 27.7, "static_permittivity_tensor": null, "electronic_permittivity_tensor": [[4.11, 0, 0], [0, 4.11, 0], [0, 0, 3.18]], "born_charges_e": [{"site": "Cs", "mean": 1.38, "tensor": [[1.21, 0, 0], [0, 1.21, 0], [0, 0, 1.72]]}, {"site": "Sn", "mean": 3.17, "tensor": [[3.71, -0.13, 0], [-0.13, 3.71, 0], [0, 0, 2.1]]}, {"site": "Cl1", "mean": -2.04, "tensor": [[-2.78, 0.28, 0], [-0.28, -2.78, 0], [0, 0, -0.56]]}, {"site": "Cl2", "mean": -1.42, "tensor": [[-1.46, -0.25, -0.29], [-0.25, -1.46, -0.29], [-0.19, -0.19, -1.34]]}], "infrared_active_frequencies_cm-1": [-35, 47, 74, 87, 109, 116, 129, 136, 174, 227, 233], "permittivity_that_each_adds": null, "other_optical_frequencies_cm-1": [35, 41, 50, 53, 58, 66, 67, 78, 90, 100, 101, 116, 120, 122, 125, 125, 135, 161, 196, 207, 226, 258], "highest_polar_longitudinal_frequency_cm-1": 265}, "structure": {"cell": {"a": 8.067, "c": 14.77}, "sites": [["Cs", "4a", 0, 0, 0.25], ["Sn", "8h", 0.1788, 0.6788, 0], ["Cl", "4c", 0, 0, 0], ["Cl", "16l", 0.1643, 0.6643, 0.3738]], "relaxed_in": "r²SCAN+rVV10", "starting_structure": "a measured one from the Crystallography Open Database"}, "ground_state": {"method": "r²SCAN+rVV10", "program": "dft", "energy_above_hull_meV_per_atom": 0, "magnetic_order": "none"}, "notes_on_the_results": {"notes": ["The static permittivity is too unsure to count as a result. A vibration at Γ is imaginary, at 35i cm⁻¹, so in r²SCAN+rVV10 the crystal would distort, unless zero-point motion or heat holds it. The ions' response holds only at a minimum. Moving the atoms along the vibration at 35i cm⁻¹ would lower the space group to Ima2 or Fmm2, or further, depending on how its components are combined. From the electrons and the real vibrations alone, the static permittivity would be 9.14 in the plane of a and b and 6.03 along c, with a mean of 8.10. That leaves out a polar vibration that came out imaginary or at zero, so a real crystal's value may be far higher for a field along that vibration's dipole.", "The lowest optical vibration's kinetic energy is 60% Sn and 36% Cl, and the highest one's 75% Cl and 25% Sn.", "By site, the lowest vibration's kinetic energy is 60% Sn, 25% Cl1 and 11% Cl2.", "The structure's symmetry forbids piezoelectricity."]}, "run_times": {"this_property": ["r²SCAN+rVV10 finite-difference Γ-point phonons with their ground state (16 atoms, 3×3×3 k-mesh): 42 s on 16 vCPUs (AMD EPYC).", "r²SCAN DFPT permittivity and Born charges with their ground state (16 atoms, 3×3×3 k-mesh, further k-points of its own for the field's response): 19 s on 16 vCPUs (AMD EPYC).", "Together these used 16 vCPU-minutes."]}}